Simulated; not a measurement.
{"formula": "LiBF4", "space_group": "P3_121", "property": "effective masses", "method": {"name": "r²SCAN without spin–orbit coupling or phonons, as the bare bands' conductivity masses, averaged over each edge's carriers at 300 K", "program": "The DFT code and BoltzTraP2 26.3.1", "known_error": "We have no test on bands as narrow as its holes', whose masses depend strongly on the functional, and whose real carriers often hop as small polarons, while in our tests the electrons' masses of 12 semiconductors were 8% off HSE06's."}, "notes": ["A carrier's mass is the harmonic mean over directions.", "The distance to the next band is the least at one k-point, among the states within 0.1 eV of the edge.", "A density-of-states mass gives the effective density of states at 300 K, and can lie under the conductivity mass where a band isn't parabolic.", "Values are capped at 50 mₑ. A heavier mass is only rough, and the interpolation's noise can make it far too light.", "The remaining notes are on the crystal's structure and ground state.", "The gap of a halide in r²SCAN is typically 25 to 35% too narrow, by our tests."], "caution": "Some of these results are doubtful; see the notes after them.", "values": {"electron_mass_mₑ": 0.72, "electron_density_of_states_mass_mₑ": 0.72, "effective_density_of_conduction_states_at_300_K_per_cm3": 1.5e+19, "conduction_bottom_at": "Γ", "distance_to_the_next_conduction_band_eV": 0.87, "hole_mass_mₑ": "over 50", "hole_masses_by_direction_mₑ": {"in the ab plane": "over 50", "along c": 44}, "hole_density_of_states_mass_mₑ": 40, "effective_density_of_valence_states_at_300_K_per_cm3": 6.3e+21, "valence_top_at": "M", "distance_to_the_next_valence_band_eV": 0.0}, "structure": {"cell": {"a": 4.815, "c": 10.917}, "sites": [["Li", "3a", 0.4557, 0, "1/3"], ["B", "3b", 0.45, 0, "5/6"], ["F", "6c", 0.0889, 0.6628, 0.2657], ["F", "6c", 0.1529, 0.7418, 0.7983]], "relaxed_in": "r²SCAN", "starting_structure": "a measured one from the Crystallography Open Database"}, "ground_state": {"method": "r²SCAN", "program": "dft", "energy_above_hull_meV_per_atom": 5, "magnetic_order": "none"}, "notes_on_the_results": {"notes": ["Holes, whose edge lies at M: 77 mₑ in the ab plane and 44.1 along c, with a harmonic mean of 62. Their density-of-states mass, with all bands and valleys, is 39.7 mₑ. At the edge's own wavevector, the next band lies 0.03 eV lower. Among the states within 0.1 eV of the edge, that vertical distance falls to zero.", "A check of the slopes at some points suggests that the interpolation makes the holes about 11% too heavy.", "The remaining notes are on the crystal's structure and ground state.", "The crystal lies 5 meV per atom above another structure of this formula, one from our own calculations in space group Cmcm."]}, "run_times": {"this_property": ["r²SCAN single point with band energies, 3 runs (18 atoms, 75 k-points): from 8 s (bands at 1 k-point) to 13 s (bands at 31 k-points) on 4 vCPUs (AMD EPYC), summing to 30 s.", "r²SCAN single point with band energies, 4 runs (18 atoms, 75 k-points): from 10 s (bands at 90 k-points) to 18 s (bands at 320 k-points) on 16 vCPUs (AMD EPYC), summing to 51 s.", "BoltzTraP2, band interpolation and Boltzmann transport (18 atoms, 11 bands, 170 irreducible k-points): 17 s on 4 vCPUs (AMD EPYC).", "Together these used 17 vCPU-minutes."]}}